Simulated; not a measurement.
{"formula": "TaRh2Zn", "space_group": "I4/mmm", "property": "phonon-limited electrical resistivity", "method": {"name": "Harmonic phonons and their coupling to the electrons by linear response in r²SCAN, without spin–orbit coupling, and then the Boltzmann equation, whose result our own script scales to the converged plasma energy", "program": "dft", "known_error": "In our tests it gave 0.35 to 1.6 times the measured resistivities of 37 compounds, and typically 0.85 times."}, "notes": ["The mesh of phonons stands for a supercell 12 Å wide. The electrons' smearing of 0.4 eV, with which the phonons were calculated, can hide a weak charge-density wave. For the sums over the Fermi surface, the phonons and their coupling were interpolated onto a much denser mesh.", "The resistivity that is given without an axis is the inverse of the conductivity's mean over directions, the mean free path is a mean too, and the plasma energy a root mean square.", "Spin–orbit coupling is left out, which may matter with Ta.", "In our tests on 20 superconductors, λ in r²SCAN was typically 1.5 times the value inferred from experiment."], "caution": "Some of these results are doubtful; see the notes after them.", "values": {"resistivity_300K_microohm_cm": 13, "resistivity_by_axis_300K_microohm_cm": {"a": 41, "c": 5.7}, "resistivity_rise_300K_percent_per_K": 0.35, "resistivity_77K_microohm_cm": 2.4, "resistivity_of_8nm_wire_along_best_of_three_axes_300K_microohm_cm": 7.9, "current_weighted_mean_free_path_300K_nm": 12, "drude_lifetime_300K_fs": 15, "electronic_thermal_conductivity_by_wiedemann_franz_300K_W_per_m_K": 55, "plasma_energy_eV": 5.0, "plasma_energy_by_axis_eV": {"a": 2.5, "c": 7.9}, "root_mean_square_fermi_speed_1e6_m_per_s": 0.7, "states_of_both_spins_at_fermi_level_per_eV_per_atom": 0.28, "electron_phonon_coupling_lambda": 0.25, "transport_electron_phonon_coupling": 0.29, "phonon_energy_below_which_half_of_the_transport_coupling_lies_meV": 14, "phonon_energy_below_which_half_of_the_resistivity_at_77K_lies_meV": 11}, "structure": {"cell": {"a": 4.097, "c": 6.914}, "sites": [["Ta", "2a", 0, 0, 0], ["Rh", "4d", 0, 0.5, 0.25], ["Zn", "2b", 0, 0, 0.5]], "relaxed_in": "r²SCAN", "starting_structure": "a calculated one from the Open Quantum Materials Database"}, "ground_state": {"method": "r²SCAN", "program": "dft", "energy_above_hull_meV_per_atom": 0, "magnetic_order": "none"}, "notes_on_the_results": {"notes": ["In μΩ cm, the resistivity is 1207 times the transport coupling, λ_tr, over the square of the plasma energy in eV, times 0.97 for how fully 300 K excites the phonons, and times 0.97 for the rest: the current favours the states that scatter least, and the bands change within kT of the Fermi level. The rise with temperature and the value at 77 K are by Ziman's formula, which at 77 K lay 10 to 80% above the full Boltzmann equation in our tests.", "The wire is a square one along c, the best of three directions at right angles, whose walls scatter every electron diffusely. Wires in other directions may differ: in our two tests on cubic metals, they gave up to 7% more in NiAl, and about twice as much in ReO₃.", "The mean free path isn't scaled to the converged plasma energy, and its convergence with the mesh for the Fermi surface wasn't checked. With an eighth of the points on the mesh for the Fermi surface, the resistivity comes out 3% lower, and changes by up to 3% along single directions, and the wire's differs by 2%. The full mesh's density of states is within 3% of the converged one. The phonons' own mesh wasn't refined. The phonons were calculated directly at none of the wavevectors that would double the primitive cell, so an instability there could be missed."]}, "run_times": {"this_property": ["r²SCAN single point (4 atoms, 144 k-points): 4 s on 4 vCPUs (Intel Xeon).", "r²SCAN relaxation (4 atoms, 9×9×9 k-mesh, 4 steps): 14 s on 4 vCPUs (Intel Xeon).", "r²SCAN relaxation (4 atoms, 3,888 k-points, 4 steps): 15 s on 16 vCPUs (Intel Xeon).", "r²SCAN DFPT electron–phonon coupling with its ground state, Boltzmann resistivity and Eliashberg equations (4 atoms, 9×9×9 k-mesh, 3×3×3 q-mesh, 20×20×20 fine k- and q-mesh): 31 min on 16 vCPUs (Intel Xeon).", "Together these used 8.3 vCPU-hours."]}}